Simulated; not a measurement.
{"formula": "Sc4Cu3Al", "space_group": "P4/mmm", "property": "Bader charges", "method": {"name": "r²SCAN, with Bader's analysis of the density", "program": "our DFT code", "known_error": "In our tests on over 100 crystals, our DFT code's and VASP's mean charges of an element differed by 0.01 e in the median, and by about 0.3 e at most, in perchlorates, where our DFT code's match a calculation with all the electrons."}, "notes": ["Sites are numbered by element in the order of the structure's list, and are given only where an element's atoms differ by 0.05 e or more.", "A Bader charge is not an oxidation state: in a salt it's usually smaller, and in an alloy it also counts how the atoms share the space.", "Our own script averages the atoms' charges, and gives any maximum of the density on a bond between two like atoms of a non-metal or metalloid to those atoms.", "Electrons between the atoms, as in an electride, count as an atom's unless the density has a maximum there."], "structure": {"cell": {"a": 4.62, "c": 6.627}, "sites": [["Sc", "4i", 0, 0.5, 0.2397], ["Cu", "1a", 0, 0, 0], ["Cu", "1b", 0, 0, 0.5], ["Cu", "1c", 0.5, 0.5, 0], ["Al", "1d", 0.5, 0.5, 0.5]], "relaxed_in": "r²SCAN", "starting_structure": "a calculated one from the Alexandria database"}, "values": {"mean_charges_e": {"Sc": 1.46, "Cu": -1.48, "Al": -1.4}, "charges_of_unlike_sites_e": {"Cu1": -1.59, "Cu2": -1.38, "Cu3": -1.49}, "mean_basin_volumes_Å3": {"Sc": 11.9, "Cu": 22.7, "Al": 25.9}}, "ground_state": {"method": "r²SCAN", "program": "our DFT code", "energy_above_hull_meV_per_atom": 23, "magnetic_order": "none"}, "run_times": {"this_property": ["Our DFT code, r²SCAN single point with Bader charges (8 atoms, 640 k-points): 28 s on 4 vCPUs (AMD EPYC)."]}}